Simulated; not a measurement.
{"material": "amorphous Si₇₃Mg₂₇ oxynitride with 72% N", "family": "silicate glasses and oxynitrides", "design": {"base": "Si", "second": "Mg", "second_percent": 27, "third": null, "third_percent": 0, "fourth": null, "fourth_percent": 0, "nitrogen": 72}, "nominal_atomic_percent": {"Mg": 11.88, "N": 40.31, "O": 15.68, "Si": 32.13}, "method": "One cell of this glass, which learned potentials quenched from the melt and DFT then relaxed. One cell's values scatter about the glass's. Springs kept the hot anions from pairing. So fast a quench leaves more disorder than a real glass has, and the composition may really crystallise or unmix. VASP then calculated the cells in r²SCAN+rVV10 at one k-point, without spin. A cell counts as relaxed if no force is over 0.15 eV/Å. A learned potential proposes how the ions follow a strain or a field, and directions in which it slides are pinned. That can leave one cell's modulus a fifth too high. The moduli are Voigt's averages, an upper bound. Neighbours are counted within 1.32 times the cation's usual distance to its three nearest anions, and their means are over the cations. The mean bond length averages each kind of bond's median. The formation energy is from the elements' crystals and molecules, whose runs had their own cutoff and k-meshes, with no correction. The electrons' responses are plain r²SCAN's. The spectrum is of independent electrons on a finer mesh, with the empty bands raised by HSE06's shift. Tauc's line is fitted where α is 30,000 to 200,000 per cm, and no gap is given where it ends well below the cells' lowest transitions. The index is at 633 nm, from ε∞ in a finite field, with that spectrum's dispersion.", "check_against_measurements": {"summary": "Against measurements on dense films and bulk glasses of oxides and oxynitrides, this method's mean error, and its root-mean-square error in a change, were: density 1% low and 5% (45 cases); Young's modulus 18% low and 21% (29 cases); index 1% high and 3% (34 cases); dielectric constant κ 3% low and 37% (76 cases); Tauc gap 13% low and 23% (31 cases, and 1 with no value). Over amorphous materials of all sorts, they were 1% high and 2% for 50 bond lengths, and 1% high and 13% for 53 coordination numbers. No formation energy or thermal conductivity was compared.", "properties": {"density": {"bar": "met", "least_change_taken_as_resolved": "12%"}, "Young's modulus": {"bar": "missed, with an error in a change of 21% (23% among films), against a bar of 11% and 64% for predicting no change", "least_change_taken_as_resolved": "26%"}, "refractive index": {"bar": "missed, with an error in a change of 4.1% among films, against a bar of 3.5% and 19% for predicting no change", "least_change_taken_as_resolved": "7%"}, "dielectric constant κ": {"bar": "missed, with an error in a change of 37% (45% among films), against a bar of 15% and 90% for predicting no change", "least_change_taken_as_resolved": "57%"}, "Tauc gap": {"bar": "missed, with an error in a change of 23%, against a bar of 9% and 39% for predicting no change", "least_change_taken_as_resolved": "26%"}, "mean bond length": {"bar": "missed, with an error in a change of 2.7% among films, against a bar of 2% and 22% for predicting no change", "least_change_taken_as_resolved": "4%"}, "mean coordination number": {"bar": "missed, with an error in a change of 13% (15% among films), against a bar of 10% and 69% for predicting no change", "least_change_taken_as_resolved": "17%"}}}, "atoms_in_the_cell": {"Mg": 11, "N": 40, "O": 15, "Si": 32}, "density_g_per_cm3": 2.914, "youngs_modulus_gpa": 191.439, "mean_coordination": 4.14, "mean_bond_length_angstrom": 1.827, "formation_energy_ev_per_atom": -1.584, "bulk_modulus_gpa": 118.993, "shear_modulus_gpa": 77.703, "failures": [], "structure_from_the_learned_potential": {"cubic_cell_side_angstrom": 10.4, "positions_angstrom": {"Mg": [[6.077, 7.568, 2.656], [1.365, 8.266, 6.912], [3.736, 6.495, 8.81], [9.663, 9.332, 1.493], [0.781, 4.473, 8.089], [7.988, 2.144, 1.385], [3.191, 10.239, 6.61], [4.266, 1.455, 0.509], [7.282, 2.097, 5.198], [4.913, 9.034, 10.376], [1.253, 9.449, 3.842]], "N": [[9.752, 8.357, 3.557], [9.807, 5.594, 4.738], [5.421, 3.638, 5.142], [4.637, 5.135, 10.206], [0.784, 10.349, 10.366], [4.428, 1.528, 6.724], [8.711, 6.011, 7.355], [6.285, 4.709, 7.893], [0.285, 0.449, 2.574], [7.542, 6.026, 10.122], [3.037, 2.236, 4.301], [7.559, 8.18, 5.487], [2.432, 8.833, 5.358], [7.539, 8.268, 8.353], [1.344, 1.085, 6.177], [0.108, 2.318, 0.182], [4.87, 7.624, 4.305], [6.113, 5.155, 2.361], [9.53, 1.122, 8.055], [9.636, 7.79, 0.119], [5.385, 9.366, 6.504], [6.047, 0.696, 1.359], [2.453, 6.066, 4.502], [0.547, 6.267, 2.193], [3.896, 5.452, 6.954], [0.458, 5.138, 10.025], [0.053, 2.637, 4.147], [8.611, 4.011, 1.275], [3.244, 5.842, 1.955], [9.12, 2.825, 6.235], [9.828, 8.065, 6.364], [1.601, 3.85, 6.211], [2.068, 7.663, 0.139], [9.354, 0.194, 5.181], [5.034, 2.488, 9.293], [1.231, 6.225, 7.079], [5.972, 0.021, 9.006], [8.519, 0.543, 0.165], [8.003, 1.334, 3.215], [8.746, 3.715, 8.932]], "O": [[4.907, 7.979, 8.791], [2.216, 9.287, 8.253], [4.687, 7.845, 1.342], [4.252, 3.317, 1.963], [2.571, 8.25, 2.85], [7.887, 3.884, 4.146], [3.365, 10.1, 0.082], [2.488, 1.694, 1.573], [6.425, 5.752, 5.314], [8.197, 6.515, 2.459], [1.747, 3.921, 2.741], [5.583, 1.293, 4.165], [6.994, 1.947, 7.361], [7.055, 8.732, 0.449], [6.499, 9.396, 3.563]], "Si": [[1.559, 2.478, 5.258], [0.504, 6.664, 0.417], [5.516, 1.458, 8.023], [5.224, 4.093, 9.099], [9.439, 3.858, 4.83], [9.619, 1.176, 3.698], [8.495, 2.494, 7.783], [1.915, 5.52, 2.96], [2.891, 2.807, 2.725], [7.651, 5.351, 1.372], [6.971, 0.005, 0.069], [10.118, 1.153, 6.425], [8.232, 7.645, 6.973], [5.943, 8.954, 8.003], [9.678, 6.677, 3.268], [9.906, 0.901, 9.682], [6.516, 0.532, 3.01], [5.925, 8.639, 5.109], [3.142, 7.474, 1.521], [4.529, 2.144, 5.176], [4.562, 4.901, 1.47], [6.423, 4.651, 4.091], [10.117, 6.321, 6.308], [9.78, 3.894, 0.053], [9.062, 8.893, 5.01], [7.828, 5.167, 8.576], [0.963, 1.19, 1.203], [2.079, 9.344, 9.847], [3.21, 7.705, 4.42], [5.402, 4.956, 6.378], [8.056, 7.688, 9.94], [2.384, 5.348, 6.088]]}}, "structure_relaxed_by_dft": {"cubic_cell_side_angstrom": 10.387, "positions_angstrom": {"Mg": [[6.082, 7.568, 2.636], [1.372, 8.257, 6.905], [3.679, 6.523, 8.797], [9.644, 9.326, 1.496], [0.896, 4.455, 8.123], [7.94, 2.159, 1.396], [3.157, 10.256, 6.604], [4.258, 1.466, 0.507], [7.261, 2.101, 5.202], [4.914, 9.021, 10.344], [1.26, 9.424, 3.829]], "N": [[9.744, 8.345, 3.543], [9.81, 5.583, 4.746], [5.402, 3.643, 5.121], [4.584, 5.143, 10.16], [0.769, 10.321, 10.363], [4.402, 1.543, 6.712], [8.71, 5.998, 7.363], [6.289, 4.696, 7.877], [0.285, 0.444, 2.573], [7.536, 6.01, 10.114], [3.026, 2.224, 4.288], [7.557, 8.168, 5.482], [2.44, 8.818, 5.355], [7.527, 8.252, 8.34], [1.336, 1.088, 6.187], [0.141, 2.313, 0.154], [4.883, 7.614, 4.292], [6.095, 5.128, 2.333], [9.495, 1.1, 8.042], [9.616, 7.779, 0.134], [5.408, 9.4, 6.475], [6.031, 0.709, 1.362], [2.47, 6.049, 4.5], [0.546, 6.257, 2.195], [3.906, 5.412, 6.974], [0.466, 5.132, 10.017], [0.057, 2.631, 4.161], [8.625, 4.002, 1.294], [3.236, 5.835, 1.947], [9.088, 2.809, 6.225], [9.824, 8.042, 6.356], [1.606, 3.844, 6.213], [2.068, 7.657, 0.133], [9.351, 0.178, 5.167], [4.999, 2.5, 9.268], [1.264, 6.216, 7.094], [5.96, 0.025, 8.998], [8.504, 0.563, 0.184], [7.988, 1.346, 3.228], [8.723, 3.695, 8.943]], "O": [[4.887, 7.977, 8.75], [2.197, 9.298, 8.244], [4.691, 7.832, 1.329], [4.236, 3.312, 1.935], [2.578, 8.242, 2.845], [7.875, 3.891, 4.134], [3.366, 10.09, 0.09], [2.488, 1.674, 1.576], [6.433, 5.751, 5.31], [8.175, 6.491, 2.478], [1.739, 3.914, 2.732], [5.568, 1.291, 4.16], [6.966, 1.945, 7.344], [7.042, 8.726, 0.45], [6.51, 9.387, 3.555]], "Si": [[1.557, 2.471, 5.258], [0.503, 6.655, 0.424], [5.49, 1.459, 8.009], [5.143, 4.111, 9.025], [9.422, 3.853, 4.829], [9.61, 1.171, 3.693], [8.472, 2.487, 7.78], [1.915, 5.514, 2.957], [2.882, 2.802, 2.716], [7.641, 5.33, 1.371], [6.959, 0.02, 0.074], [10.091, 1.135, 6.421], [8.228, 7.625, 6.963], [5.936, 8.951, 7.973], [9.667, 6.662, 3.271], [9.887, 0.898, 9.67], [6.507, 0.538, 3.009], [5.934, 8.637, 5.093], [3.144, 7.464, 1.512], [4.511, 2.146, 5.163], [4.542, 4.898, 1.438], [6.411, 4.654, 4.071], [10.123, 6.296, 6.331], [9.78, 3.881, 0.054], [9.06, 8.87, 4.999], [7.823, 5.148, 8.575], [0.962, 1.185, 1.199], [2.075, 9.338, 9.843], [3.226, 7.694, 4.417], [5.417, 4.947, 6.371], [8.041, 7.673, 9.928], [2.4, 5.333, 6.085]]}}, "run_times": ["melt and quench on the learned potential PET-MAD-S 1.6 (with VASP's single points, to correct its pressure), 6 runs (98 to 104 atoms): 3,144 to 5,983 s each on 4 vCPUs (AMD EPYC, Intel Xeon).", "r²SCAN+rVV10 relaxation in VASP, 6 runs (98 to 104 atoms): 207 to 386 s each on 16 vCPUs (AMD EPYC).", "r²SCAN response to a field in VASP, 4 runs (98 to 100 atoms): 572 to 1,251 s each on 16 vCPUs (AMD EPYC).", "r²SCAN+rVV10 force constants in VASP, 4 runs (98 to 100 atoms): 460 to 760 s each on 16 vCPUs (AMD EPYC).", "r²SCAN+rVV10 elastic constants in VASP, 6 runs (98 to 104 atoms): 649 to 1,289 s each on 16 vCPUs (AMD EPYC, Intel Xeon).", "HSE06 levels in VASP, 4 runs (98 to 100 atoms): 88 to 239 s each on 16 vCPUs (AMD EPYC).", "r²SCAN optical spectrum in VASP, 4 runs (98 to 100 atoms): 427 to 653 s each on 16 vCPUs (AMD EPYC)."]}